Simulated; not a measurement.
{"formula": "SrCoNbO5", "space_group": "C2/c", "property": "band gap", "method": {"name": "HSE06, without phonons or spin–orbit coupling", "program": "dft", "known_error": "In our tests on 44 magnetic insulators of 3d metals, HSE06 missed the measured gap, mostly an edge of absorption, by 0.7 eV on average, and was usually too wide."}, "notes": ["Whether the gap is direct is judged in the zone of the magnetic cell, which is twice as large as the crystal's primitive cell and folds its bands.", "Excitations within a partly filled d shell can absorb light far below this gap.", "The remaining notes are on the crystal's structure and ground state.", "r²SCAN+U can choose the wrong magnetic order, or give one to a crystal that really has none."], "values": {"band_gap_eV": 2.82, "gap_type": "indirect", "least_direct_gap_eV": 2.91, "sizes_of_the_largest_moments_within_atomic_spheres_μB": {"Co": 2.92, "O": 0.17}}, "structure": {"cell": {"a": 6.716, "b": 9.373, "c": 7.457, "beta": 112.06}, "sites": [["Sr", "4e", 0, 0.3293, 0.25], ["Co", "4e", 0, 0.6809, 0.25], ["Nb", "4a", 0, 0, 0], ["O", "4e", 0, 0.0634, 0.25], ["O", "8f", 0.0901, 0.1979, 0.5976], ["O", "8f", 0.1915, 0.4457, 0.9189]], "relaxed_in": "r²SCAN+U (U = 2.3 eV on Co)", "starting_structure": "a calculated one from the Alexandria database"}, "ground_state": {"method": "r²SCAN+U", "program": "dft", "energy_above_hull_meV_per_atom": 82, "band_gap_eV": 1.53, "magnetic_order": "antiferromagnetic"}, "run_times": {"this_property": ["HSE06 single point with band energies (32 atoms, 20 k-points, bands at 9 k-points, spin-polarised): 2.2 min on 16 vCPUs (AMD EPYC)."]}}